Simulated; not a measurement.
{"series": "Wet etching by H₂O₂, as an oxidant, with 4 further water molecules: Si(GeH₃)–GeH₃, with H or OH on the centre", "what_changes": "the number of OH groups on the centre", "about": "These values are gathered from the members' own records, and the series may have further members that aren't given here. A pair of members is compared in the methods that have both. The methods disagree on it if two put it in opposite orders, each by more than any stated margin, and it's otherwise too close to tell if one is within that margin. Signs are counted likewise. A percentage is null where the mean size is within the margin. Agreement between methods doesn't show that they're right.", "quantities": [{"quantity": "the free-energy barrier at 25 °C, in kJ/mol, as the largest rise from the separate reactants, their complex or an intermediate", "methods_and_checks": ["Each cluster is a free molecule, whose name gives the bond that breaks after a dash, or as atoms 1 and 2 of its SMILES, and one step's rate isn't a film's etch rate. The functionals' values are def2-TZVPD single points by PySCF 2.15.1, in SMD water unless another continuum is named, on B3LYP-D4's structures, which a learned potential proposed, and with B3LYP-D4's vibrations. Any CCSD(T) is Psi4 1.11's DLPNO, with MP2's correction to the basis limit and ωB97M-V's solvation. The separate reactants are the cluster alone, and the etchant with its waters, each at 1 mol/L but for water, which is pure. Every method's barrier is along the path whose top is the lowest found by ωB97M-V, though it may start from a minimum beside that path, and every method's highest free energy is on that same path, which needn't be the lowest by the other methods. These calculations missed their check against measurements. ωB97M-V's barriers are 13 kJ/mol (17%) off on average for molecules in water, and order 49 of 53 clearly different pairs rightly, but its differences are about as far off as the measured ones are large. Against films' etch rates it's 27 kJ/mol (30%) off for Si, Ge and their compounds, and 44 (54%) too low for metals' oxides. It orders only 24 of 35 clear pairs of films rightly, and wrongly makes nitride faster than silica in dilute HF, and Ge slower than Si in H₂O₂.", "In our oxidations by peroxides, ωB97M-V is on average 14 kJ/mol (about 12% of the barrier) above CCSD(T) at 100 highest saddles whose O–O is over 1.7 Å, by up to 49, but on average level with it at 292 shorter ones. So a barrier with a long O–O is probably too high, and its choice between two mechanisms with unlike O–O lengths is unreliable.", "The products' complex is the lowest oxidised form that was found, which may lie further steps beyond the last saddle."], "members": [{"member": "SiH₂(GeH₃)–GeH₃", "note": "Oxidation in one step.", "ωB97M-V": 129.0, "PBE0-D3(BJ)": 112.8, "r²SCAN-D4": 82.4, "LC-ωPBE-D3(BJ)": 147.1, "ωB97M-V in C-PCM": 141.8}, {"member": "Si(GeH₃)(OH)₂–GeH₃", "note": "Oxidation in several steps.", "ωB97M-V": 84.4, "PBE0-D3(BJ)": 64.8, "r²SCAN-D4": 52.3, "LC-ωPBE-D3(BJ)": 99.9, "ωB97M-V in C-PCM": 83.3}], "agreement": {"margin": 4.0, "all methods": {"on_each_member's_sign": {"agree": 2, "disagree": 0}, "on_each_pair's_order": {"agree": 1, "disagree": 0}}, "PBE0-D3(BJ) against ωB97M-V": {"on_each_member's_sign": {"agree": 2, "disagree": 0}, "on_each_pair's_order": {"agree": 1, "disagree": 0}, "mean_difference": -17.9, "mean_absolute_difference_as_percent_of_the_mean_size": 16.8, "mean_absolute_difference_in_changes_between_members_as_percent_of_their_mean_size": 7.6}, "r²SCAN-D4 against ωB97M-V": {"on_each_member's_sign": {"agree": 2, "disagree": 0}, "on_each_pair's_order": {"agree": 1, "disagree": 0}, "mean_difference": -39.4, "mean_absolute_difference_as_percent_of_the_mean_size": 36.9, "mean_absolute_difference_in_changes_between_members_as_percent_of_their_mean_size": 32.5}, "LC-ωPBE-D3(BJ) against ωB97M-V": {"on_each_member's_sign": {"agree": 2, "disagree": 0}, "on_each_pair's_order": {"agree": 1, "disagree": 0}, "mean_difference": 16.8, "mean_absolute_difference_as_percent_of_the_mean_size": 15.7, "mean_absolute_difference_in_changes_between_members_as_percent_of_their_mean_size": 5.8}, "ωB97M-V in C-PCM against ωB97M-V": {"on_each_member's_sign": {"agree": 2, "disagree": 0}, "on_each_pair's_order": {"agree": 1, "disagree": 0}, "mean_difference": 5.85, "mean_absolute_difference_as_percent_of_the_mean_size": 6.5, "mean_absolute_difference_in_changes_between_members_as_percent_of_their_mean_size": 31.2}}}, {"quantity": "the path's highest free energy above the separate reactants at 25 °C, in kJ/mol", "methods_and_checks": ["Each cluster is a free molecule, whose name gives the bond that breaks after a dash, or as atoms 1 and 2 of its SMILES, and one step's rate isn't a film's etch rate. The functionals' values are def2-TZVPD single points by PySCF 2.15.1, in SMD water unless another continuum is named, on B3LYP-D4's structures, which a learned potential proposed, and with B3LYP-D4's vibrations. Any CCSD(T) is Psi4 1.11's DLPNO, with MP2's correction to the basis limit and ωB97M-V's solvation. The separate reactants are the cluster alone, and the etchant with its waters, each at 1 mol/L but for water, which is pure. Every method's barrier is along the path whose top is the lowest found by ωB97M-V, though it may start from a minimum beside that path, and every method's highest free energy is on that same path, which needn't be the lowest by the other methods. These calculations missed their check against measurements. ωB97M-V's barriers are 13 kJ/mol (17%) off on average for molecules in water, and order 49 of 53 clearly different pairs rightly, but its differences are about as far off as the measured ones are large. Against films' etch rates it's 27 kJ/mol (30%) off for Si, Ge and their compounds, and 44 (54%) too low for metals' oxides. It orders only 24 of 35 clear pairs of films rightly, and wrongly makes nitride faster than silica in dilute HF, and Ge slower than Si in H₂O₂.", "In our oxidations by peroxides, ωB97M-V is on average 14 kJ/mol (about 12% of the barrier) above CCSD(T) at 100 highest saddles whose O–O is over 1.7 Å, by up to 49, but on average level with it at 292 shorter ones. So a barrier with a long O–O is probably too high, and its choice between two mechanisms with unlike O–O lengths is unreliable.", "The products' complex is the lowest oxidised form that was found, which may lie further steps beyond the last saddle."], "members": [{"member": "SiH₂(GeH₃)–GeH₃", "ωB97M-V": 129.0, "PBE0-D3(BJ)": 112.8, "r²SCAN-D4": 82.4, "LC-ωPBE-D3(BJ)": 147.1, "ωB97M-V in C-PCM": 141.8}, {"member": "Si(GeH₃)(OH)₂–GeH₃", "ωB97M-V": 84.4, "PBE0-D3(BJ)": 64.8, "r²SCAN-D4": 52.3, "LC-ωPBE-D3(BJ)": 99.9, "ωB97M-V in C-PCM": 83.3}], "agreement": {"margin": 4.0, "all methods": {"on_each_member's_sign": {"agree": 2, "disagree": 0}, "on_each_pair's_order": {"agree": 1, "disagree": 0}}, "PBE0-D3(BJ) against ωB97M-V": {"on_each_member's_sign": {"agree": 2, "disagree": 0}, "on_each_pair's_order": {"agree": 1, "disagree": 0}, "mean_difference": -17.9, "mean_absolute_difference_as_percent_of_the_mean_size": 16.8, "mean_absolute_difference_in_changes_between_members_as_percent_of_their_mean_size": 7.6}, "r²SCAN-D4 against ωB97M-V": {"on_each_member's_sign": {"agree": 2, "disagree": 0}, "on_each_pair's_order": {"agree": 1, "disagree": 0}, "mean_difference": -39.4, "mean_absolute_difference_as_percent_of_the_mean_size": 36.9, "mean_absolute_difference_in_changes_between_members_as_percent_of_their_mean_size": 32.5}, "LC-ωPBE-D3(BJ) against ωB97M-V": {"on_each_member's_sign": {"agree": 2, "disagree": 0}, "on_each_pair's_order": {"agree": 1, "disagree": 0}, "mean_difference": 16.8, "mean_absolute_difference_as_percent_of_the_mean_size": 15.7, "mean_absolute_difference_in_changes_between_members_as_percent_of_their_mean_size": 5.8}, "ωB97M-V in C-PCM against ωB97M-V": {"on_each_member's_sign": {"agree": 2, "disagree": 0}, "on_each_pair's_order": {"agree": 1, "disagree": 0}, "mean_difference": 5.85, "mean_absolute_difference_as_percent_of_the_mean_size": 6.5, "mean_absolute_difference_in_changes_between_members_as_percent_of_their_mean_size": 31.2}}}, {"quantity": "the free energy of the whole reaction with the neutral reagent, between separate molecules with no explicit water at 25 °C, in kJ/mol", "methods_and_checks": ["Each cluster is a free molecule, whose name gives the bond that breaks after a dash, or as atoms 1 and 2 of its SMILES, and one step's rate isn't a film's etch rate. The functionals' values are def2-TZVPD single points by PySCF 2.15.1, in SMD water unless another continuum is named, on B3LYP-D4's structures, which a learned potential proposed, and with B3LYP-D4's vibrations. Any CCSD(T) is Psi4 1.11's DLPNO, with MP2's correction to the basis limit and ωB97M-V's solvation. The separate reactants are the cluster alone, and the etchant with its waters, each at 1 mol/L but for water, which is pure.", "Against eight measured equilibria, ωB97M-V's net reactions are 28 kJ/mol (109%) too favourable for the four in which HF replaces a borate's OH, and 6 (47%) off on average for the rest."], "members": [{"member": "SiH₂(GeH₃)–GeH₃", "ωB97M-V": -418.2, "PBE0-D3(BJ)": -396.6, "r²SCAN-D4": -407.6, "LC-ωPBE-D3(BJ)": -411.7, "CCSD(T)": -424.5, "ωB97M-V in C-PCM": -415.4}, {"member": "Si(GeH₃)(OH)₂–GeH₃", "ωB97M-V": -470.1, "PBE0-D3(BJ)": -449.2, "r²SCAN-D4": -461.9, "LC-ωPBE-D3(BJ)": -463.4, "CCSD(T)": -476.9, "ωB97M-V in C-PCM": -467.3}], "agreement": {"margin": 4.0, "all methods": {"on_each_member's_sign": {"agree": 2, "disagree": 0}, "on_each_pair's_order": {"agree": 1, "disagree": 0}}, "PBE0-D3(BJ) against ωB97M-V": {"on_each_member's_sign": {"agree": 2, "disagree": 0}, "on_each_pair's_order": {"agree": 1, "disagree": 0}, "mean_difference": 21.2, "mean_absolute_difference_as_percent_of_the_mean_size": 4.8, "mean_absolute_difference_in_changes_between_members_as_percent_of_their_mean_size": 1.3}, "r²SCAN-D4 against ωB97M-V": {"on_each_member's_sign": {"agree": 2, "disagree": 0}, "on_each_pair's_order": {"agree": 1, "disagree": 0}, "mean_difference": 9.4, "mean_absolute_difference_as_percent_of_the_mean_size": 2.1, "mean_absolute_difference_in_changes_between_members_as_percent_of_their_mean_size": 4.6}, "LC-ωPBE-D3(BJ) against ωB97M-V": {"on_each_member's_sign": {"agree": 2, "disagree": 0}, "on_each_pair's_order": {"agree": 1, "disagree": 0}, "mean_difference": 6.6, "mean_absolute_difference_as_percent_of_the_mean_size": 1.5, "mean_absolute_difference_in_changes_between_members_as_percent_of_their_mean_size": 0.4}, "CCSD(T) against ωB97M-V": {"on_each_member's_sign": {"agree": 2, "disagree": 0}, "on_each_pair's_order": {"agree": 1, "disagree": 0}, "mean_difference": -6.55, "mean_absolute_difference_as_percent_of_the_mean_size": 1.5, "mean_absolute_difference_in_changes_between_members_as_percent_of_their_mean_size": 1.0}, "ωB97M-V in C-PCM against ωB97M-V": {"on_each_member's_sign": {"agree": 2, "disagree": 0}, "on_each_pair's_order": {"agree": 1, "disagree": 0}, "mean_difference": 2.8, "mean_absolute_difference_as_percent_of_the_mean_size": 0.6, "mean_absolute_difference_in_changes_between_members_as_percent_of_their_mean_size": 0.0}}}]}